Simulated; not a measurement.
{"formula": "TiNbNiAu", "space_group": "P4mm", "property": "orbital make-up of the electronic states", "method": {"name": "r²SCAN, with Löwdin's projections of the states", "program": "our DFT code", "known_error": "In our tests on 61 crystals, our DFT code and VASP agreed within 0.05 eV on a centre and 1 point on a share nine times in ten, but another choice of orbitals often changes a share by 10 to 60% of itself, and typically moves a centre by 0.1 eV, or by 0.3 for an early metal's d and 0.7 for a metal's p."}, "notes": ["Our DFT code projects the states on free atoms' orbitals, made orthogonal by Löwdin's method, and our own script averages over energy, so counts and shares are approximate.", "A shell's centre is the mean energy of the middle 80% of its filled states, over all its element's atoms, and its marks are the means around their 10% and 90% points. Its count includes its share of the bonds, so a formally empty shell has one too.", "Energies are from the Fermi level, and states are counted down to −12 eV, or −17 for Ti 3d and Nb 4d. A shell may have gaps between its marks, so its centre is a mean and needn't be a level. Weight in a distant band can pull a mark far out, and the centre too.", "Densities of states are of both spins, and are converged to about 5%, except beside narrow peaks and in dips. Those at the Fermi level are averaged over about 0.1 eV, so beside a steep edge they take in its tail.", "The rest of the states lies in shells that aren't named, such as most elements' outer s, or in no orbital, as between the atoms. Most metals' empty p shells aren't projected on, so their neighbours' counts and shares take in part of that weight.", "These states are calculated without spin–orbit coupling, which would split Au 5d."], "values": {"filled_shells": {"Ti 3d": {"electrons_per_atom": 2.9, "centre_eV": -1.86, "lower_mark_eV": -5.3, "upper_mark_eV": -0.4}, "Nb 4d": {"electrons_per_atom": 4.3, "centre_eV": -2.33, "lower_mark_eV": -4.6, "upper_mark_eV": -0.8}, "Ni 3d": {"electrons_per_atom": 8.8, "centre_eV": -2.06, "lower_mark_eV": -3.4, "upper_mark_eV": -1.0}, "Au 5d": {"electrons_per_atom": 9.5, "centre_eV": -5.49, "lower_mark_eV": -6.4, "upper_mark_eV": -3.4}}, "states_at_the_fermi_level_per_eV_per_atom": 0.5, "mean_states_per_eV_per_atom_in_ranges_from_the_fermi_level": {"−1.5 to 0 eV": 1.02, "−0.3 to 0 eV": 0.52, "0 to 0.3 eV": 0.55, "0 to 1.5 eV": 0.89}, "shares_at_the_fermi_level_percent": {"Ti 3d": 28, "Nb 4d": 26, "Ni 3d": 15, "Au 5d": 3, "the rest": 28}, "states_at_the_fermi_level_per_eV_per_atom_of_its_element": {"Ti 3d": 0.57, "Nb 4d": 0.53, "Ni 3d": 0.31, "Au 5d": 0.05}}, "structure": {"cell": {"a": 3.207, "c": 6.035}, "sites": [["Ti", "1a", 0, 0, 0], ["Nb", "1b", 0.5, 0.5, 0.287], ["Ni", "1a", 0, 0, 0.4957], ["Au", "1b", 0.5, 0.5, 0.754]], "relaxed_in": "r²SCAN", "starting_structure": "a calculated one from the Alexandria database"}, "ground_state": {"method": "r²SCAN", "program": "our DFT code", "energy_above_hull_meV_per_atom": 61, "magnetic_order": "none"}, "notes_on_the_results": {"notes": ["Within 1.5 eV of the Fermi level the density of states, per eV and atom and averaged over about 0.1 eV, is highest (1.77) at −1.30 eV. It stays above half of that from −1.53 to −0.68 eV, which reaches beyond those 1.5 eV. Within 1.5 eV of the Fermi level it is lowest (0.50) at the Fermi level."]}, "run_times": {"this_property": ["Our DFT code, r²SCAN single point with density of states (4 atoms, 726 k-points, 4,400-point k-mesh for the density of states): 64 s on 4 vCPUs (Intel Xeon)."]}}